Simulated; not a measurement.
{"formula": "SrAl4O7", "space_group": "Pmn2_1", "property": "elastic stiffness", "method": {"name": "r²SCAN, from the stresses under strains of about 1% with the atoms relaxed, at 0 K", "program": "dft", "known_error": "In our tests of r²SCAN on semiconductors and insulators without moments, the bulk modulus was typically 6% from the measured one (167 crystals), and the shear modulus 4%, mostly too high (57)."}, "notes": ["The constants are the independent ones, in Voigt's notation, with x along a and y in the plane of a and b.", "The first three moduli are a polycrystal's, as Hill's means of Reuss's and Voigt's bounds, and they give the sound speeds and the Debye temperature. The hydrostatic bulk modulus is a single crystal's, in the limit of zero pressure. The minimum conductivity is Cahill's estimate of what vibrations alone would carry in the same solid fully disordered, at high temperature, and isn't the crystal's.", "An elastically stable crystal can still have unstable vibrations.", "The remaining notes are on the crystal's structure and ground state.", "The gap in r²SCAN is typically 20 to 30% too narrow, by our tests."], "values": {"bulk_modulus_GPa": 43.6, "shear_modulus_GPa": 34.4, "young_modulus_GPa": 81.6, "poisson_ratio": 0.19, "elastically_stable": true, "elastic_constants_GPa": {"C11": 115, "C12": 19.2, "C13": 11.6, "C22": 96.7, "C23": 8.2, "C33": 104, "C44": 25.8, "C55": 36.2, "C66": 24.2}, "density_g_per_cm3": 3.2, "hydrostatic_bulk_modulus_GPa": 43.4, "bulk_modulus_bounds_GPa": [43.4, 43.8], "shear_modulus_bounds_GPa": [33.0, 35.7], "universal_anisotropy_index": 0.41, "bulk_over_shear_modulus": 1.27, "young_moduli_along_x_y_z_GPa": [111, 93.1, 102], "linear_compressibilities_along_x_y_z_per_TPa": [6.44, 8.36, 8.26], "longitudinal_sound_speed_km_per_s": 5.29, "transverse_sound_speed_km_per_s": 3.28, "mean_sound_speed_km_per_s": 3.61, "debye_temperature_K": 454, "minimum_lattice_thermal_conductivity_W_per_m_K": 1.2}, "measured": ["Measured on SrAl4O7 (β, orthorhombic, Cmme): density 4.84 g/cm³ (single crystal, X-ray density, phase prepared at high pressure)."], "structure": {"cell": {"a": 12.759, "b": 5.13, "c": 4.879}, "sites": [["Sr", "2a", 0, 0.1382, 0], ["Al", "4b", 0.1186, 0.6739, 0.4429], ["Al", "4b", 0.249, 0.1751, 0.4315], ["O", "2a", 0, 0.794, 0.327], ["O", "4b", 0.1312, 0.7431, 0.7907], ["O", "4b", 0.1349, 0.3459, 0.3608], ["O", "4b", 0.2235, 0.8589, 0.2882]], "relaxed_in": "r²SCAN", "starting_structure": "a calculated one from the Alexandria database"}, "ground_state": {"method": "r²SCAN", "program": "dft", "energy_above_hull_meV_per_atom": 81, "magnetic_order": "none"}, "notes_on_the_results": {"notes": ["The remaining notes are on the crystal's structure and ground state.", "Another structure of this formula, a measured one (COD 9007445) in space group C2/c, lies 68 meV per atom below the crystal."]}, "run_times": {"this_property": ["r²SCAN relaxation in a fixed cell for the elastic constants, 7 runs (24 atoms, 60 k-points): from 12 s (1 step) to 33 s (5 steps) on 16 vCPUs (AMD EPYC), summing to 2.9 min."]}}